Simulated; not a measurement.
{"formula": "Cs2Zn(SO4)2·6H2O", "space_group": "P2_1/c", "property": "point defect", "of": {"defect": "Zn vacancy"}, "method": {"name": "r²SCAN supercell at one k-point, searched from several starting structures in PBEsol, corrected for its size, and set against HSE06's band edges", "program": "VASP 6.6.1, with our DFT code for the band edges and the permittivity, and pydefect 0.10.1 for the correction"}, "notes": ["Charges from +2 to −2 were calculated, in a supercell of 124 atoms whose images lie 9.6 Å apart. There, at one mean-value k-point, away from Γ, VASP relaxed 18 defect structures with PBEsol, and then, with r²SCAN, the best at each charge that the defect held. A relaxation stops, often at its first step in the second functional, once it is predicted to gain under 4 meV more in the first or 8 meV in the second, and that gain is counted. One that runs out of steps may have up to 50 meV left. The size correction (after Kumagai and Oba) uses a static permittivity of 5.2 to 5.6 by axis.", "Only the nearest neighbours are listed, so longer bonds may be left out.", "The remaining notes are on the crystal's structure and ground state.", "The gap in r²SCAN is typically 20 to 30% too narrow, by our tests."], "caution": "Some of these results are doubtful; see the notes after them.", "structure": {"cell": {"a": 6.368, "b": 12.782, "c": 9.282, "beta": 106.84}, "sites": [["Cs", "4e", 0.355, 0.1449, 0.629], ["Zn", "2a", 0, 0, 0], ["H", "4e", 0.0163, 0.6826, 0.653], ["H", "4e", 0.0741, 0.5961, 0.7775], ["H", "4e", 0.0876, 0.1295, 0.2352], ["H", "4e", 0.3085, 0.6392, 0.5235], ["H", "4e", 0.3178, 0.0992, 0.2091], ["H", "4e", 0.333, 0.5603, 0.4026], ["S", "4e", 0.2587, 0.6455, 0.1048], ["O", "4e", 0.0104, 0.1089, 0.8277], ["O", "4e", 0.0579, 0.6818, 0.1415], ["O", "4e", 0.1616, 0.1128, 0.1592], ["O", "4e", 0.1993, 0.5789, 0.969], ["O", "4e", 0.2941, 0.5645, 0.4972], ["O", "4e", 0.3867, 0.7373, 0.0813], ["O", "4e", 0.3971, 0.5832, 0.2332]], "relaxed_in": "r²SCAN", "starting_structure": "a calculated one from the Materials Project"}, "values": {"stable_charges": null, "transition_levels": null, "formation_energy_with_fermi_level_at_valence_band_top_eV": null, "formation_energy_with_fermi_level_in_mid_gap_eV": null}, "ground_state": {"method": "r²SCAN", "program": "our DFT code", "energy_above_hull_meV_per_atom": 0, "magnetic_order": "none"}, "notes_on_the_results": {"notes": ["The band edges are HSE06's, by our DFT code, 6.8 eV apart. Aligned by the mean electrostatic potential, HSE06's valence-band top lies 0.84 eV below r²SCAN's, and its conduction-band bottom 0.33 eV above r²SCAN's, whose gap is 5.59 eV with the supercell's settings. Unless it is said below, a deep level stays put while those edges move, so its depth changes by that edge's shift.", "The defect's levels aren't settled, since at a charge of 0 and −1 a run didn't finish or didn't settle.", "The study goes on without counting those runs of the defect, so none of the numbers below is settled. That leaves no calculated state at a charge of 0 and −1, though one there may be stable. It may lie far lower, so any formation energy below may be far too high, and any charge beyond those that were calculated is a guess. As the Fermi level rises through the gap, the defect's charge goes from 0 to −1, then −2. (0/−1) isn't settled: at a charge of 0, a state that holds its hole may be missing. (−1/−2) isn't settled: at a charge of −1, a state that holds its hole may be missing. It isn't known whether the defect can turn positive.", "At a charge of −2, one H atom nearby moves 1.2 Å towards the site, and then has 1 O at 0.98 Å, while 3 other H atoms move 1.0 to 1.2 Å towards the site.", "Formation energy, not settled: 0.86 eV with the Fermi level in mid-gap (7.12 eV or less at the valence-band top and −5.91 eV at the conduction-band bottom), under the conditions of growth that favour the defect most, with a chemical potential, counted from the element at 0 K, of −2.96 eV for Zn, in equilibrium with O₂ gas at 1000 K and 1 bar, solid H₂O from the Materials Project and solid CsHSO₄ from the Materials Project. Under the conditions that favour it least, it costs 1.44 eV more. Where the energy is below zero, the defect would form until it had moved the Fermi level.", "At a charge of +2, 0 and −1 at least one starting structure didn't settle, or rearranged the whole cell, and is left out. At a charge of 0 or above, the vacancy's holes can bond the anions around it in many ways. So further starting structures brought those anions together, or moved one towards the empty site. The most promising new structures, if any, were also relaxed in r²SCAN, and count where it finds them clearly lower. A still lower one isn't ruled out. Not every starting structure settled in the search for a distortion that traps a hole at a charge of −2, so a lower state at a charge of −1 may have been missed.", "These further numbers aren't settled. At a charge of −1 the search for a trapped hole found one that is bound by 2.91 eV, but its atoms hadn't come to rest. The distortion that traps the hole costs 2.23 eV, so that its light would peak at 1.62 eV. With a calculated band mass of 13 free-electron masses, a hydrogen-like model would bind the hole at a charge of −1 by roughly 25 eV, though it doesn't hold for so tight an orbit."], "on_the_method": {"known_error": "This sort of defect wasn't checked systematically, but donors' levels deeper than 0.1 eV were 0.4 eV from measured ones on average, and anion vacancies' 0.6 eV; formation energies were 0.5 eV off for Schottky and Frenkel pairs, nearly all in halides, and a like calculation of neutral oxygen vacancies was 0.8 eV off."}}, "run_times": {"this_property": ["Our DFT code, r²SCAN single point (62 atoms, 12 k-points): 7 s on 16 vCPUs (AMD EPYC).", "Our DFT code, HSE06 single point with band energies (62 atoms, 8 k-points, bands at 2 k-points): 2.6 min on 32 vCPUs (Intel Xeon).", "Our DFT code, r²SCAN single point with band energies (62 atoms, 45 k-points, bands at 4 k-points): 16 s on 16 vCPUs (Intel Xeon).", "Our DFT code, r²SCAN DFPT Γ-point phonons, permittivity and Born charges with their ground state (62 atoms, 12 k-points, further k-points of its own for the field's response): 2.4 min on 16 vCPUs (AMD EPYC).", "pydefect, finite-size charge corrections, 21 runs: 2 to 6 s each on 4 vCPUs, summing to 81 s.", "Its runs, timed or not, include those on the perfect crystal, and any on an element, but not those behind its hull of competing phases."]}}